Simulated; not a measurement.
{"formula": "Eu2Si2O7", "space_group": "P2_1/c", "property": "band gap", "method": {"name": "HSE06, without phonons or spin–orbit coupling", "program": "dft", "known_error": "We have no test on trivalent europium, whose empty 4f level may set the gap, and in our tests on three chalcogenides of divalent europium, whose gaps start from 4f levels, HSE06 was 1 to 1.5 eV narrower than the measured gap."}, "notes": ["HSE06 with spin–orbit coupling isn't set up here for magnets.", "Spin–orbit coupling, which is left out, splits a partly filled f shell, and may change this gap markedly.", "Coordinates of k are in the reciprocal axes of the conventional cell.", "The remaining notes are on the crystal's structure and ground state.", "The measured crystal that matches it was made under high pressure, and may be only metastable at normal pressure.", "A real form can lie above another if it is made at high pressure or temperature. DFT can also misrank two forms, as r²SCAN puts rutile above anatase, and hcp Co above bcc.", "r²SCAN puts Eu's filled 4f levels too high, which narrows the gap of a compound of divalent Eu or closes it, and its volume can be 5% too small. It also binds trivalent Eu too weakly, by about 0.6 eV for each Eu atom beyond its usual error, in our test against measurement.", "r²SCAN can choose the wrong magnetic order, or give one to a crystal that really has none."], "caution": "The crystal's structure or ground state is in some doubt; see the notes after the results.", "structure": {"cell": {"a": 6.585, "b": 6.697, "c": 12.731, "beta": 108.81}, "sites": [["Eu", "4e", 0.0294, 0.106, 0.3624], ["Eu", "4e", 0.3539, 0.175, 0.156], ["Si", "4e", 0.2066, 0.5776, 0.3922], ["Si", "4e", 0.3989, 0.6719, 0.0865], ["O", "4e", 0.0009, 0.7225, 0.3346], ["O", "4e", 0.1578, 0.1069, 0.961], ["O", "4e", 0.2247, 0.0109, 0.5511], ["O", "4e", 0.2956, 0.5095, 0.293], ["O", "4e", 0.3027, 0.6751, 0.6571], ["O", "4e", 0.3705, 0.0853, 0.3417], ["O", "4e", 0.405, 0.7156, 0.4725]], "relaxed_in": "r²SCAN", "starting_structure": "a measured one from the Crystallography Open Database"}, "values": {"band_gap_eV": 2.77, "gap_type": "direct", "valence_top_at": "zone-boundary point k = (0.5, 0, 0)", "conduction_bottom_at": "zone-boundary point k = (0.5, 0, 0)", "least_direct_gap_eV": 2.77, "band_gap_with_spin_orbit_eV": null}, "ground_state": {"method": "r²SCAN", "program": "dft", "energy_above_hull_meV_per_atom": 17, "band_gap_eV": 0.33, "magnetic_order": "ferromagnetic"}, "notes_on_the_results": {"notes": ["Both edges belong to the majority spin.", "The remaining notes are on the crystal's structure and ground state.", "Another structure of this formula, one from the Materials Project in space group Pnma, lies 9 meV per atom below the crystal.", "Its Eu has a moment of about 6 μB, which marks it as trivalent, or nearly so. The real trivalent ion has no moment in its ground state, since its orbital moment, which is left out here, cancels its spin. r²SCAN also puts its one empty majority-spin 4f level at or just above the Fermi level, which closes any real gap or makes it far too narrow."]}, "run_times": {"this_property": ["HSE06 single point with band energies (44 atoms, 18 k-points, bands at 6 k-points, spin-polarised): 3.9 min on 32 vCPUs (Intel Xeon)."]}}